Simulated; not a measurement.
{"formula": "Rb3Tl3CaCl8", "space_group": "R-3m", "property": "orbital make-up of the electronic states", "method": {"name": "r²SCAN+rVV10, with Löwdin's projections of the states", "program": "our DFT code", "known_error": "In our tests on 61 crystals, our DFT code and VASP agreed within 0.05 eV on a centre and 1 point on a share nine times in ten, but another choice of orbitals often changes a share by 10 to 60% of itself, and typically moves a centre by 0.1 eV, or by 0.3 for an early metal's d and 0.7 for a metal's p."}, "notes": ["Our DFT code projects the states on free atoms' orbitals, made orthogonal by Löwdin's method, and our own script averages over energy, so counts and shares are approximate.", "A shell's centre is the mean energy of the middle 80% of its filled states, over all its element's atoms, and its marks are the means around their 10% and 90% points. Its count includes its share of the bonds, so a formally empty shell has one too.", "Energies are from the valence-band top, and states are counted down to −17 eV. A shell may have gaps between its marks, so its centre is a mean and needn't be a level. Weight in a distant band can pull a mark far out, and the centre too.", "The shares of the highest filled and the lowest empty state are means over any states that are degenerate with them. Those within 0.3 eV can differ, since a flatter band nearby can outweigh that state.", "The rest of the states lies in shells that aren't named, such as most elements' outer s, or in no orbital, as between the atoms. Most metals' empty p shells aren't projected on, so their neighbours' counts and shares take in part of that weight.", "The empty d shell of Ca is projected on for the shares, and not for the counts.", "The d shell of Ca is wide enough to take in part of the neighbours' states, so its weight in the filled states can be too high.", "These states are calculated without spin–orbit coupling, which would split Rb 4p and Tl 6p.", "The remaining notes are on the crystal's structure and ground state.", "Without spin–orbit coupling, the gap in r²SCAN+rVV10 of a halide of Tl or Pb is typically about 10% too narrow.", "With spin–orbit coupling a gap in r²SCAN+rVV10 is usually too narrow, so it needn't be nearer the real one than the gap without."], "values": {"filled_shells": {"Rb 4p": {"electrons_per_atom": 6.0, "centre_eV": -9.09, "lower_mark_eV": -9.2, "upper_mark_eV": -9.0}, "Tl 6s": {"electrons_per_atom": 1.9, "centre_eV": -2.86, "lower_mark_eV": -4.0, "upper_mark_eV": -0.1}, "Tl 6p": {"electrons_per_atom": 0.7, "centre_eV": null, "lower_mark_eV": null, "upper_mark_eV": -1.4}, "Cl 3p": {"electrons_per_atom": 5.7, "centre_eV": -1.49, "lower_mark_eV": -2.4, "upper_mark_eV": -0.7}}, "shares_within_0.3_eV_of_the_valence_band_top_percent": {"Cl 3p": 66, "Tl 6s": 31, "Ca 3d": 1, "the rest": 2}, "shares_within_0.3_eV_of_the_conduction_band_bottom_percent": {"Tl 6p": 71, "Cl 3p": 7, "Ca 3d": 1, "the rest": 21}, "shares_of_the_highest_filled_state_percent": {"Cl 3p": 68, "Tl 6s": 31, "the rest": 1}, "shares_of_the_lowest_empty_state_percent": {"Tl 6p": 66, "Cl 3p": 4, "the rest": 30}}, "structure": {"cell": {"a": 8.989, "c": 22.517}, "sites": [["Rb", "9d", 0.5, 0, 0.5], ["Tl", "9e", 0.5, 0, 0], ["Ca", "3a", 0, 0, 0], ["Cl", "6c", 0, 0, 0.2513], ["Cl", "18h", 0.1442, 0.8558, 0.0706]], "relaxed_in": "r²SCAN+rVV10", "starting_structure": "a calculated one from the Alexandria database"}, "ground_state": {"method": "r²SCAN+rVV10", "program": "our DFT code", "energy_above_hull_meV_per_atom": 42, "magnetic_order": "none"}, "notes_on_the_results": {"notes": ["Part of Tl 6p lies far down, among the s bands, which pull its lower mark down to −13.7 eV, and can pull its centre too, which comes out at −4.05 eV, so neither is given as a value.", "The highest energy at which Rb 4p holds most of the states is −8.94 eV, and the next band begins 4.85 eV above that."]}, "run_times": {"this_property": ["Our DFT code, r²SCAN+rVV10 single point with density of states, 2 runs (15 atoms, 4×4×4 k-mesh, 8×8×8 k-mesh for the density of states): 27 to 28 s each on 16 vCPUs.", "Of these, the runs added for the analysis of the shells (methods run: r²SCAN+rVV10) used 7.2 vCPU-minutes.", "Of these, the runs added for the analysis of the band edges (methods run: r²SCAN+rVV10) used 7.5 vCPU-minutes.", "A calculation may also rest on runs that weren't added for it."]}}